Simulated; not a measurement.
{"formula": "Li3NbO4", "space_group": "C2/m", "property": "relaxed structure and formation energy", "method": {"name": "r²SCAN", "program": "dft", "known_error": "On oxides and halides in our tests, it missed measured formation enthalpies by 0.07 eV per atom and volumes by 1% on average. Its competing phases and elements may have used any of our builds. Put on one zero, their energies agreed within 0.13 meV per atom in nine of ten, but about one magnetic run in fifty ended in another state."}, "notes": ["A learned potential took the relaxation's first steps, and DFT finished it. No distortion of lower symmetry was looked for, except any that an order of spins or orbitals brings, so the crystal may be unstable against one.", "The hull is built from a list of measured and predicted phases of these elements, in the same method. Most of those were relaxed by a learned potential and then loosely by DFT, which in a few left the potential's cell as it was.", "In our tests the cohesive energies of 22 transition metals missed by 0.4 eV per atom on average, and a compound carries its elements' errors in proportion.", "A label such as Li1 counts that element's sites, in the structure's order.", "The formation energy is relative to bcc Li, bcc Nb and O₂ molecules.", "The gap in r²SCAN is typically 20 to 30% too narrow, by our tests."], "structure": {"cell": {"a": 9.81, "b": 3.047, "c": 5.094, "beta": 102.53}, "sites": [["Li", "2a", 0, 0, 0], ["Li", "4i", 0.2489, 0, 0.7881], ["Nb", "2d", 0, 0.5, 0.5], ["O", "4i", 0.1124, 0, 0.3901], ["O", "4i", 0.3801, 0, 0.145]], "relaxed_in": "r²SCAN", "before_relaxation": {"source": "a calculated one from the Open Quantum Materials Database", "space_group": "C2/m", "cell": {"a": 9.735, "b": 3.051, "c": 5.085, "beta": 101.77}, "sites": [["Li", "2a", 0, 0, 0], ["Li", "4i", 0.2512, 0, 0.784], ["Nb", "2d", 0, 0.5, 0.5], ["O", "4i", 0.1165, 0, 0.3875], ["O", "4i", 0.38, 0, 0.1417]]}}, "values": {"formation_energy_eV_per_atom": -2.565, "energy_above_hull_meV_per_atom": 62, "cohesive_energy_eV_per_atom": 5.38, "band_gap_eV": 2.86, "gap_is_direct": false, "least_direct_gap_eV": 2.91, "density_g_per_cm3": 3.97, "volume_Å3_per_atom": 9.29, "magnetic_order": "none", "dimensions_of_bonding": 3, "is_polar": false, "nearest_neighbours_Å": {"Nb–O": 1.93, "Li–O": 1.99}, "neighbours": {"Li1": "6 O (2 at 2.05 and 4 at 2.15 Å) [LiO₆ octahedron, angles 83 to 97°]", "Li2": "6 O at 1.99 to 2.35 Å [LiO₆ octahedron, uneven bonds, angles 81 to 99°]", "Nb": "6 O (2 at 1.93 and 4 at 2.03 Å) [NbO₆ octahedron, angles 83 to 97°]", "O1": "2 Nb at 2.03 Å and 4 Li (1 at 2.05, 1 at 2.17 and 2 at 2.35 Å)", "O2": "1 Nb at 1.93 Å and 5 Li (1 at 1.99, 2 at 2.06 and 2 at 2.15 Å)"}, "shortest_distances_of_other_pairs_Å": {"Li–Li": 2.64, "Li–Nb": 2.97, "Nb–Nb": 3.05}, "lowest_mixture_of_other_formulas": [{"formula": "Li8Nb2O9", "space_group": "P-1", "share_of_atoms": 0.792, "formation_energy_eV_per_atom": -2.539, "structure_is_from": "the Materials Project"}, {"formula": "LiNbO3", "space_group": "R3c", "share_of_atoms": 0.208, "formation_energy_eV_per_atom": -2.797, "structure_is_from": "the Materials Project"}], "energy_above_that_mixture_meV_per_atom": 27}, "measured": ["Measured: volume 9.48 Å³/atom (300 K, diffraction)."], "notes_on_the_results": {"notes": ["Through its 6 O, Li1 shares edges with 8 Li and 4 Nb, and corners with 6 Li (Li–O–Li 170 to 175°). Through its 6 O, Li2 shares edges with 9 Li and 3 Nb, and corners with 3 Li (Li–O–Li 170 to 175°) and 3 Nb. Through its 6 O, Nb shares edges with 10 Li and 2 Nb, and corners with 6 Li.", "The crystal lies 62 meV per atom above another structure of this formula, a measured one (COD 2009724) in space group I-43m. That structure has a formation energy of −2.628 eV per atom and 9.3 Å³ per atom, and is listed with 32 atoms in its primitive cell. On its own mesh of k-points, that structure's gap is 4.5 eV in r²SCAN.", "No moments survive from a start with parallel spins.", "The band gap is indirect, from the zone-boundary point k = (1, 0, −0.5) to the zone-boundary point k = (1, 0, 0). The least direct gap lies at the zone-boundary point k = (1, 0, −0.5). Here k is in the reciprocal axes of the conventional cell."]}, "run_times": {"relaxation_and_ground_state": ["The learned potential PET-MAD, first guess at the structure, which DFT may not use (8 atoms): 12 s on 4 vCPUs (AMD EPYC).", "r²SCAN single point, 2 runs (8 atoms): 8 s (128 k-points, spin-polarised) and 8 s (560 k-points) on 4 vCPUs (AMD EPYC).", "r²SCAN relaxation (8 atoms, 128 k-points, 7 steps): 9 s on 4 vCPUs (AMD EPYC).", "r²SCAN single point with band energies, 2 runs (8 atoms, 128 k-points): 6 s (bands at 31 k-points) and 14 s (bands at 226 k-points) on 4 vCPUs (AMD EPYC).", "Together these used 3.8 vCPU-minutes."]}}